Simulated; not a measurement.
{"title": "On α-cristobalite SiO₂(101) with 4.9 F per nm², one Si atom takes 1 C₂H₅ in exchange for the surface's halide", "sort": "ligand exchange", "process": "A model of a step in thermal atomic layer etching. Materials and reagents are varied systematically, so this pair needn't be a known or workable etch.", "surface": "α-cristobalite SiO₂(101) with 4.9 F per nm². The reacting atom is one of the top Si atoms, chosen for its bonds to F. It starts with 3 O and 1 F as neighbours, of which 1 F is terminal.", "notation": "Each energy is that of its equation's right side less the left, so it's negative where energy is released. What isn't in square brackets is a gas.", "series": [{"series": "On fluorides and fluorinated surfaces, a metal atom takes 1 C₂H₅ in exchange for the surface's halide", "what_changes": "the surface", "here": "α-cristobalite SiO₂(101) with 4.9 F per nm²"}, {"series": "On α-cristobalite SiO₂(101) with 4.9 F per nm², one Si atom takes 1 of an anionic ligand in exchange for the surface's halide", "what_changes": "the ligand", "here": "C₂H₅"}], "method": {"slab": "The slab was cut from the bulk crystal, with two sheets of tetrahedra. Its lowest layers are held at the bulk's places, and their cut bonds are capped with H. Its top was annealed with the learned potential PET-MAD-S 1.6, and r²SCAN+rVV10 then chose among several forms. For this record DFT relaxed all but the 40 held atoms of the slab's 104 (Si₃₂H₈O₅₆F₈), in a periodic cell of 12.86 by 12.86 Å at 99° (1.63 nm²) that is 27.5 Å high.", "dft": "Plane-wave PAW DFT in our DFT code, with a cutoff of 570 eV (around which the plane waves fade out), the Γ point alone, Gaussian smearing of 0.02 eV and a dipole correction. Each gas is one molecule in a box, at the same cutoff. Structures were converged on r²SCAN+rVV10's own forces, to 0.03 eV/Å unless a doubt says otherwise, by our optimiser, in which a learned potential only chooses the next point. Each energy is then a single point with a search for lower electronic states, magnetic ones included. The values in HSE06-D3(BJ), rev-vdW-DF2, RPBE and ωB97M-V are such single points on r²SCAN+rVV10's structures, and not those methods' own minima or saddles. RPBE has no dispersion term, so can put a state that dispersion binds, as it does a large adsorbed molecule, far too high.", "search": "Each changed surface was searched with the potential PET-MAD-S 1.6, learned from r²SCAN without spin, with D3(BJ) added, in 144 relaxations from random starts, short hot dynamics, ligands placed anew and hops of anions. Only forms in which every ligand is whole and bonded to the reacting atom, and no other metal atom has moved by over 1.6 Å, were counted. Molecules' shapes and spins were searched with the learned potential OrbMol-v2. DFT relaxed the lowest one or few of each, and its own lowest is given. A lower form may exist."}, "known_errors": ["This sort missed our check against the temperatures at which chlorosilanes and TiCl₄ begin to etch fluoride powders, which tests only an order. Over 17 cases, the energy of an atom's whole removal from one flat face in r²SCAN+rVV10 put 28 of 38 like pairs (74%) in the measured order, where the mark was 75% and chance gives 50%. Those cases rest on seven slabs, and no other ligand or sort of surface was tested.", "A search with twice the effort and another seed led DFT to a form of one of the changed surfaces over 0.1 eV lower in 11 of 46 repeated cases (by up to 1.33 eV). Those repeats were made without any deeper search. On halides, slabs with 1.5 to 2.1 times the atoms changed 12 cases' energies by 0.076 eV on average (2.1% of their mean size), and by at most 0.22. VASP, on the same structures and where it found the same total moments, changed 26 cases' energies by 0.035 eV on average (1.3% of their mean size), and by at most 0.18. A finer k-mesh changed 24 cases' energies by 0.007 eV on average (0.2% of their mean size), and by at most 0.08.", "With two or more ligands on the atom, one search alone can miss a far lower form. ", "Molecules and crystals passed our check of the changes between like cases, against measured or tabulated enthalpies, which include the vibrations that these energies lack. r²SCAN+rVV10's mean errors, with their shares of the enthalpies' mean size, were 0.17 eV (5%) for 19 sublimations of halides, 0.10 eV (9%) for 13 gaseous dimers and adducts, 0.31 eV (33%) for 9 gas reactions that each exchange two to four F for Cl (half of it from InF₃ alone) and 0.33 eV (35%) for 4 reactions that form gaseous acetylacetonates. In the first two groups its values mostly lie above the enthalpies. On r²SCAN+rVV10's structures the four shares were 4, 8, 50 and 52% in HSE06-D3(BJ); 11, 10, 39 and 46% in rev-vdW-DF2; 43, 42, 41 and 53% in RPBE; 4, 5, 35 and 24% in ωB97M-V.", "Energies are electronic ones, extrapolated to no smearing, with no zero-point, thermal or entropy terms and no spin–orbit coupling. They hold for this slab and coverage, and the slab's size wasn't varied for this case.", "These are differences between minima. No barrier was calculated, nor any decomposition of the ligands, and each gas is the one written molecule, though some would condense or form larger ones."], "values": [{"quantity": "energy to take up the last ligand from its acid", "definition": "[the starting surface] + C₂H₆ → [the surface with 1 C₂H₅ on its Si atom and 1 F fewer] + HF", "eV": {"r²SCAN+rVV10": 1.42, "HSE06-D3(BJ)": 1.25, "rev-vdW-DF2": 1.27, "RPBE": 1.43, "ωB97M-V": 1.33}, "agreement": "The 4 methods with dispersion agree on the sign, and span 0.17 eV, or 12% of r²SCAN+rVV10's value. RPBE, without dispersion, has the same sign as r²SCAN+rVV10."}], "states": {"about": "All of these are r²SCAN+rVV10's, unless a key names another method. An atom's number is its place in the cell, and a bonded neighbour is any atom within about 1.3 times the sum of the covalent radii. A slab's gap and edges are those of the whole thin slab at its k-points, surface states and underside included, so they aren't the material's own. The dipole is the whole cell's, and is positive where its positive end is on top. Numbers differ from state to state. Positions are those of the reacting atom, its ligands and their bonded neighbours, or of the atoms around a vacancy, with the vacuum along +z.", "each": [{"state": "the starting surface", "formula": "Si₃₂H₈O₅₆F₈", "bonded_neighbours_Å": {"Si82": "F102 1.57, O86 1.61, O80 1.61, O58 1.62"}, "bonds_that_tie_it_to_the_surface_Å": {"Si82": [1.61, 1.61, 1.62]}, "bader_charges_e": {"Si82": 3.37}, "gap_eV": {"r²SCAN+rVV10": 7.07, "HSE06-D3(BJ)": 8.23}, "band_edges_from_the_vacuum_eV": {"r²SCAN+rVV10": {"highest_filled": -9.39, "lowest_empty": -2.32}, "HSE06-D3(BJ)": {"highest_filled": -10.29, "lowest_empty": -2.06}}, "dipole_e_Å": -1.07, "positions_Å": "O58 3.66 1.54 11.73; O80 2.19 3.58 12.39; Si82 3.50 2.74 12.79; O86 4.80 3.69 12.83; F102 3.30 2.15 14.23"}, {"state": "the surface with 1 C₂H₅ on its Si atom and 1 F fewer", "formula": "Si₃₂C₂H₁₃O₅₆F₇", "other_starts_relaxed_by_dft_lie_higher_by_eV": [0.01, 0.15], "bonded_neighbours_Å": {"Si82": "O86 1.63, O80 1.63, O58 1.64, C104 1.83"}, "bonds_that_tie_it_to_the_surface_Å": {"Si82": [1.63, 1.63, 1.64]}, "ligands'_bonds_to_metal_atoms_Å": ["C₂H₅: C104–Si82 1.83"], "rise_from_its_starting_place_Å": 0.07, "bader_charges_e": {"Si82": 3.25, "C104": -0.77, "sum over the ligands": -0.68}, "gap_eV": {"r²SCAN+rVV10": 6.26, "HSE06-D3(BJ)": 7.24}, "band_edges_from_the_vacuum_eV": {"r²SCAN+rVV10": {"highest_filled": -8.22, "lowest_empty": -1.96}, "HSE06-D3(BJ)": {"highest_filled": -8.93, "lowest_empty": -1.7}}, "dipole_e_Å": -0.73, "positions_Å": "O58 3.65 1.54 11.72; O80 2.19 3.58 12.39; Si82 3.48 2.70 12.87; O86 4.78 3.67 12.84; C104 3.23 2.00 14.54; C105 2.86 3.05 15.59; H106 2.45 1.23 14.48; H107 4.14 1.47 14.83; H108 1.92 3.55 15.34; H109 3.63 3.82 15.67; H110 2.74 2.60 16.58"}, {"state": "C₂H₆", "formula": "C₂H₆", "bonded_neighbours_Å": {"H1": "C2 1.09"}, "bader_charges_e": {"H1": -0.02, "C2": 0.06}}, {"state": "HF", "formula": "HF", "bonded_neighbours_Å": {"H1": "F2 0.92"}, "bader_charges_e": {"H1": 0.72, "F2": -0.72}}]}, "run_times": ["r²SCAN+rVV10 relaxation in our DFT code, with the learned potential PET-MAD choosing the steps, 4 runs (104 to 110 atoms): 38 to 173 s each on 16 vCPUs (AMD EPYC, Intel Xeon).", "r²SCAN+rVV10 single point in our DFT code, with a search for lower electronic states, 4 runs (104 to 110 atoms): 58 to 71 s each on 16 vCPUs (AMD EPYC).", "search for low forms with the learned potential PET-MAD and D3(BJ) (104 atoms): 2,280 s on 32 vCPUs (AMD EPYC).", "rev-vdW-DF2 single point in our DFT code, with a search for lower electronic states, 2 runs (104 to 110 atoms): 32 to 42 s each on 16 vCPUs (AMD EPYC).", "RPBE single point in our DFT code, with a search for lower electronic states, 2 runs (104 to 110 atoms): 24 to 27 s each on 16 vCPUs (AMD EPYC).", "HSE06-D3(BJ) single point in our DFT code, with a search for lower electronic states, 2 runs (104 to 110 atoms): 127 to 510 s each on 16 vCPUs (AMD EPYC, Intel Xeon).", "ωB97M-V single point in our DFT code, with a search for lower electronic states, 2 runs (104 to 110 atoms): 360 to 2,288 s each on 16 vCPUs (AMD EPYC, Intel Xeon).", "search for low forms with the learned potential PET-MAD and D3(BJ) (110 atoms): 1,101 s on 16 vCPUs (AMD EPYC).", "search for a molecule's low forms with the learned potential OrbMol-v2, 2 runs (2 to 8 atoms): 11 to 16 s each on 8 vCPUs (AMD EPYC, Intel Xeon).", "r²SCAN+rVV10 relaxation of a molecule in our DFT code, with the learned potential OrbMol-v2 choosing the steps, 2 runs (2 to 8 atoms): 12 to 14 s each on 16 vCPUs (AMD EPYC).", "r²SCAN+rVV10 single point of a molecule in our DFT code, with a search for lower electronic states, 2 runs (2 to 8 atoms): 32 to 37 s each on 8 vCPUs (AMD EPYC).", "rev-vdW-DF2 single point of a molecule in our DFT code, with a search for lower electronic states, 2 runs (2 to 8 atoms): 18 to 23 s each on 8 vCPUs (AMD EPYC).", "RPBE single point of a molecule in our DFT code, with a search for lower electronic states, 2 runs (2 to 8 atoms): 9 to 11 s each on 8 vCPUs (AMD EPYC).", "HSE06-D3(BJ) single point of a molecule in our DFT code, with a search for lower electronic states, 2 runs (2 to 8 atoms): 19 to 24 s each on 8 vCPUs (AMD EPYC).", "ωB97M-V single point of a molecule in our DFT code, with a search for lower electronic states, 2 runs (2 to 8 atoms): 65 to 66 s each on 8 vCPUs (AMD EPYC)."]}